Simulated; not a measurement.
{"series": "A molecule breaks one of a surface atom's bonds (the etchant: HF; the surface: Si(111), with one CH₃ on each top Si atom; the site: 1; the bond: to CH₃; the atom's end groups: (CH₃); the atom's bonds to the solid: 3)", "what_changes": "the proton's relay", "about": "These values are gathered from the members' own records, and the series may have further members that aren't given here. A pair of members is compared in the methods that have both. The methods disagree on it if two put it in opposite orders, each by more than any stated margin, and it's otherwise too close to tell if one is within that margin. Signs are counted likewise. A percentage is null where the mean size is within the margin. Agreement between methods doesn't show that they're right.", "quantities": [{"quantity": "the barrier from the lowest earlier minimum on the surface to the saddle, in eV", "methods_and_checks": ["Plane-wave PAW DFT on slabs in VASP 6.6.1, with no zero-point terms. A learned potential proposed the structures, r²SCAN+rVV10 converged them, and any other method is a single point on those. Where 17 saddles from the same search were set against experiments, mostly for small molecules on silicon and metals, r²SCAN+rVV10's energy from the gas was off by 0.38 eV on average (70% of their mean size), and too low in 16. Against seven measured activation energies of eliminations from silanes, halodisilanes and germanes in the gas, r²SCAN+rVV10 with zero-point terms was off by 0.18 eV on average (8%), and missed our mark on the changes between like reactions (0.28 eV off, or about 100% of their mean size). On those molecules ωB97M-V (7%) and CCSD(T) (5%) met our marks. The highest step of one atom's removal didn't predict the measured activation energies of eight whole etches of Si and SiO₂, and missed our mark. Three of those, all by halogens or their atoms, had a stage for which no path to a stable product was found, and the other five were off by 0.8 eV on average (about 80%). These checks, and any counts of repeated searches, are from calculations in our DFT code, another code. The quickest 26 of 28 steps that were searched afresh in both codes had the same sort of outcome, though in one a search found only a part of the path. Their r²SCAN+rVV10 barriers and other energies differed by a mean 0.018 eV (under 2%), and by at most 0.05 eV but for two reaction energies (0.13 and 0.28 eV), whose searches probably found different products. The other 2 weren't compared. RPBE has no dispersion term, so can put a state that dispersion binds, as it does a large adsorbed molecule, far too high. The methods' agreement is therefore also counted without it. A value “on a cluster” is a hybrid's on the slab, corrected to the named method on a cluster that is cut from it, and so isn't independent of that hybrid's."], "members": [{"member": "HF", "note": "Its own record lists a doubt.", "r²SCAN+rVV10": 2.01, "CCSD(T) on a cluster": 2.55, "HSE06-D3(BJ)": 2.27, "rev-vdW-DF2": 1.94, "RPBE": 2.57, "ωB97M-V on a cluster": 2.35}, {"member": "none", "r²SCAN+rVV10": 1.95, "CCSD(T) on a cluster": 2.32, "HSE06-D3(BJ)": 2.15, "rev-vdW-DF2": 1.84, "RPBE": 2.35, "ωB97M-V on a cluster": 2.12}], "agreement": {"margin": 0.03, "all methods but CCSD(T) on a cluster and RPBE and ωB97M-V on a cluster": {"on_each_member's_sign": {"agree": 2, "disagree": 0}, "on_each_pair's_order": {"agree": 1, "disagree": 0}}, "all methods": {"on_each_member's_sign": {"agree": 2, "disagree": 0}, "on_each_pair's_order": {"agree": 1, "disagree": 0}}, "HSE06-D3(BJ) against r²SCAN+rVV10": {"on_each_member's_sign": {"agree": 2, "disagree": 0}, "on_each_pair's_order": {"agree": 1, "disagree": 0}, "mean_difference": 0.23, "mean_absolute_difference_as_percent_of_the_mean_size": 11.6, "mean_absolute_difference_in_changes_between_members_as_percent_of_their_mean_size": 100.0}, "rev-vdW-DF2 against r²SCAN+rVV10": {"on_each_member's_sign": {"agree": 2, "disagree": 0}, "on_each_pair's_order": {"agree": 1, "disagree": 0}, "mean_difference": -0.09, "mean_absolute_difference_as_percent_of_the_mean_size": 4.5, "mean_absolute_difference_in_changes_between_members_as_percent_of_their_mean_size": 66.7}, "CCSD(T) on a cluster against r²SCAN+rVV10": {"on_each_member's_sign": {"agree": 2, "disagree": 0}, "on_each_pair's_order": {"agree": 1, "disagree": 0}, "mean_difference": 0.455, "mean_absolute_difference_as_percent_of_the_mean_size": 23.0, "mean_absolute_difference_in_changes_between_members_as_percent_of_their_mean_size": 283.3}, "RPBE against r²SCAN+rVV10": {"on_each_member's_sign": {"agree": 2, "disagree": 0}, "on_each_pair's_order": {"agree": 1, "disagree": 0}, "mean_difference": 0.48, "mean_absolute_difference_as_percent_of_the_mean_size": 24.2, "mean_absolute_difference_in_changes_between_members_as_percent_of_their_mean_size": 266.7}, "ωB97M-V on a cluster against r²SCAN+rVV10": {"on_each_member's_sign": {"agree": 2, "disagree": 0}, "on_each_pair's_order": {"agree": 1, "disagree": 0}, "mean_difference": 0.255, "mean_absolute_difference_as_percent_of_the_mean_size": 12.9, "mean_absolute_difference_in_changes_between_members_as_percent_of_their_mean_size": 283.3}}}, {"quantity": "the largest rise on the whole way from the reactants to the products, any desorption included, in eV", "methods_and_checks": ["Plane-wave PAW DFT on slabs in VASP 6.6.1, with no zero-point terms. A learned potential proposed the structures, r²SCAN+rVV10 converged them, and any other method is a single point on those. Where 17 saddles from the same search were set against experiments, mostly for small molecules on silicon and metals, r²SCAN+rVV10's energy from the gas was off by 0.38 eV on average (70% of their mean size), and too low in 16. Against seven measured activation energies of eliminations from silanes, halodisilanes and germanes in the gas, r²SCAN+rVV10 with zero-point terms was off by 0.18 eV on average (8%), and missed our mark on the changes between like reactions (0.28 eV off, or about 100% of their mean size). On those molecules ωB97M-V (7%) and CCSD(T) (5%) met our marks. The highest step of one atom's removal didn't predict the measured activation energies of eight whole etches of Si and SiO₂, and missed our mark. Three of those, all by halogens or their atoms, had a stage for which no path to a stable product was found, and the other five were off by 0.8 eV on average (about 80%). These checks, and any counts of repeated searches, are from calculations in our DFT code, another code. The quickest 26 of 28 steps that were searched afresh in both codes had the same sort of outcome, though in one a search found only a part of the path. Their r²SCAN+rVV10 barriers and other energies differed by a mean 0.018 eV (under 2%), and by at most 0.05 eV but for two reaction energies (0.13 and 0.28 eV), whose searches probably found different products. The other 2 weren't compared. RPBE has no dispersion term, so can put a state that dispersion binds, as it does a large adsorbed molecule, far too high. The methods' agreement is therefore also counted without it. A value “on a cluster” is a hybrid's on the slab, corrected to the named method on a cluster that is cut from it, and so isn't independent of that hybrid's."], "members": [{"member": "HF", "note": "Its own record lists a doubt.", "r²SCAN+rVV10": 2.01, "CCSD(T) on a cluster": 2.55, "HSE06-D3(BJ)": 2.27, "rev-vdW-DF2": 1.94, "RPBE": 2.57, "ωB97M-V on a cluster": 2.35}, {"member": "none", "r²SCAN+rVV10": 1.95, "CCSD(T) on a cluster": 2.32, "HSE06-D3(BJ)": 2.15, "rev-vdW-DF2": 1.84, "RPBE": 2.35, "ωB97M-V on a cluster": 2.12}], "agreement": {"margin": 0.03, "all methods but CCSD(T) on a cluster and RPBE and ωB97M-V on a cluster": {"on_each_member's_sign": {"agree": 2, "disagree": 0}, "on_each_pair's_order": {"agree": 1, "disagree": 0}}, "all methods": {"on_each_member's_sign": {"agree": 2, "disagree": 0}, "on_each_pair's_order": {"agree": 1, "disagree": 0}}, "HSE06-D3(BJ) against r²SCAN+rVV10": {"on_each_member's_sign": {"agree": 2, "disagree": 0}, "on_each_pair's_order": {"agree": 1, "disagree": 0}, "mean_difference": 0.23, "mean_absolute_difference_as_percent_of_the_mean_size": 11.6, "mean_absolute_difference_in_changes_between_members_as_percent_of_their_mean_size": 100.0}, "rev-vdW-DF2 against r²SCAN+rVV10": {"on_each_member's_sign": {"agree": 2, "disagree": 0}, "on_each_pair's_order": {"agree": 1, "disagree": 0}, "mean_difference": -0.09, "mean_absolute_difference_as_percent_of_the_mean_size": 4.5, "mean_absolute_difference_in_changes_between_members_as_percent_of_their_mean_size": 66.7}, "CCSD(T) on a cluster against r²SCAN+rVV10": {"on_each_member's_sign": {"agree": 2, "disagree": 0}, "on_each_pair's_order": {"agree": 1, "disagree": 0}, "mean_difference": 0.455, "mean_absolute_difference_as_percent_of_the_mean_size": 23.0, "mean_absolute_difference_in_changes_between_members_as_percent_of_their_mean_size": 283.3}, "RPBE against r²SCAN+rVV10": {"on_each_member's_sign": {"agree": 2, "disagree": 0}, "on_each_pair's_order": {"agree": 1, "disagree": 0}, "mean_difference": 0.48, "mean_absolute_difference_as_percent_of_the_mean_size": 24.2, "mean_absolute_difference_in_changes_between_members_as_percent_of_their_mean_size": 266.7}, "ωB97M-V on a cluster against r²SCAN+rVV10": {"on_each_member's_sign": {"agree": 2, "disagree": 0}, "on_each_pair's_order": {"agree": 1, "disagree": 0}, "mean_difference": 0.255, "mean_absolute_difference_as_percent_of_the_mean_size": 12.9, "mean_absolute_difference_in_changes_between_members_as_percent_of_their_mean_size": 283.3}}}, {"quantity": "the saddle's energy from the gas, in eV", "methods_and_checks": ["Plane-wave PAW DFT on slabs in VASP 6.6.1, with no zero-point terms. A learned potential proposed the structures, r²SCAN+rVV10 converged them, and any other method is a single point on those. Where 17 saddles from the same search were set against experiments, mostly for small molecules on silicon and metals, r²SCAN+rVV10's energy from the gas was off by 0.38 eV on average (70% of their mean size), and too low in 16. Against seven measured activation energies of eliminations from silanes, halodisilanes and germanes in the gas, r²SCAN+rVV10 with zero-point terms was off by 0.18 eV on average (8%), and missed our mark on the changes between like reactions (0.28 eV off, or about 100% of their mean size). On those molecules ωB97M-V (7%) and CCSD(T) (5%) met our marks. The highest step of one atom's removal didn't predict the measured activation energies of eight whole etches of Si and SiO₂, and missed our mark. Three of those, all by halogens or their atoms, had a stage for which no path to a stable product was found, and the other five were off by 0.8 eV on average (about 80%). These checks, and any counts of repeated searches, are from calculations in our DFT code, another code. The quickest 26 of 28 steps that were searched afresh in both codes had the same sort of outcome, though in one a search found only a part of the path. Their r²SCAN+rVV10 barriers and other energies differed by a mean 0.018 eV (under 2%), and by at most 0.05 eV but for two reaction energies (0.13 and 0.28 eV), whose searches probably found different products. The other 2 weren't compared. RPBE has no dispersion term, so can put a state that dispersion binds, as it does a large adsorbed molecule, far too high. The methods' agreement is therefore also counted without it. A value “on a cluster” is a hybrid's on the slab, corrected to the named method on a cluster that is cut from it, and so isn't independent of that hybrid's."], "members": [{"member": "HF", "note": "Its own record lists a doubt.", "r²SCAN+rVV10": 1.47, "CCSD(T) on a cluster": 2.14, "HSE06-D3(BJ)": 1.8, "rev-vdW-DF2": 1.47, "RPBE": 2.39, "ωB97M-V on a cluster": 1.91}, {"member": "none", "r²SCAN+rVV10": 1.79, "CCSD(T) on a cluster": 2.21, "HSE06-D3(BJ)": 2.01, "rev-vdW-DF2": 1.7, "RPBE": 2.33, "ωB97M-V on a cluster": 2.0}], "agreement": {"margin": 0.03, "all methods but CCSD(T) on a cluster and RPBE and ωB97M-V on a cluster": {"on_each_member's_sign": {"agree": 2, "disagree": 0}, "on_each_pair's_order": {"agree": 1, "disagree": 0}}, "all methods": {"on_each_member's_sign": {"agree": 2, "disagree": 0}, "on_each_pair's_order": {"agree": 0, "disagree": 1}}, "HSE06-D3(BJ) against r²SCAN+rVV10": {"on_each_member's_sign": {"agree": 2, "disagree": 0}, "on_each_pair's_order": {"agree": 1, "disagree": 0}, "mean_difference": 0.275, "mean_absolute_difference_as_percent_of_the_mean_size": 16.9, "mean_absolute_difference_in_changes_between_members_as_percent_of_their_mean_size": 34.4}, "rev-vdW-DF2 against r²SCAN+rVV10": {"on_each_member's_sign": {"agree": 2, "disagree": 0}, "on_each_pair's_order": {"agree": 1, "disagree": 0}, "mean_difference": -0.045, "mean_absolute_difference_as_percent_of_the_mean_size": 2.8, "mean_absolute_difference_in_changes_between_members_as_percent_of_their_mean_size": 28.1}, "CCSD(T) on a cluster against r²SCAN+rVV10": {"on_each_member's_sign": {"agree": 2, "disagree": 0}, "on_each_pair's_order": {"agree": 1, "disagree": 0}, "mean_difference": 0.545, "mean_absolute_difference_as_percent_of_the_mean_size": 33.4, "mean_absolute_difference_in_changes_between_members_as_percent_of_their_mean_size": 78.1}, "RPBE against r²SCAN+rVV10": {"on_each_member's_sign": {"agree": 2, "disagree": 0}, "on_each_pair's_order": {"agree": 0, "disagree": 1}, "mean_difference": 0.73, "mean_absolute_difference_as_percent_of_the_mean_size": 44.8, "mean_absolute_difference_in_changes_between_members_as_percent_of_their_mean_size": 118.8}, "ωB97M-V on a cluster against r²SCAN+rVV10": {"on_each_member's_sign": {"agree": 2, "disagree": 0}, "on_each_pair's_order": {"agree": 1, "disagree": 0}, "mean_difference": 0.325, "mean_absolute_difference_as_percent_of_the_mean_size": 19.9, "mean_absolute_difference_in_changes_between_members_as_percent_of_their_mean_size": 71.9}}}, {"quantity": "the adsorption energy, in eV", "methods_and_checks": ["Plane-wave PAW DFT on slabs in VASP 6.6.1, with no zero-point terms. A learned potential proposed the structures, r²SCAN+rVV10 converged them, and any other method is a single point on those. Where 17 saddles from the same search were set against experiments, mostly for small molecules on silicon and metals, r²SCAN+rVV10's energy from the gas was off by 0.38 eV on average (70% of their mean size), and too low in 16. Against seven measured activation energies of eliminations from silanes, halodisilanes and germanes in the gas, r²SCAN+rVV10 with zero-point terms was off by 0.18 eV on average (8%), and missed our mark on the changes between like reactions (0.28 eV off, or about 100% of their mean size). On those molecules ωB97M-V (7%) and CCSD(T) (5%) met our marks. The highest step of one atom's removal didn't predict the measured activation energies of eight whole etches of Si and SiO₂, and missed our mark. Three of those, all by halogens or their atoms, had a stage for which no path to a stable product was found, and the other five were off by 0.8 eV on average (about 80%). These checks, and any counts of repeated searches, are from calculations in our DFT code, another code. The quickest 26 of 28 steps that were searched afresh in both codes had the same sort of outcome, though in one a search found only a part of the path. Their r²SCAN+rVV10 barriers and other energies differed by a mean 0.018 eV (under 2%), and by at most 0.05 eV but for two reaction energies (0.13 and 0.28 eV), whose searches probably found different products. The other 2 weren't compared. RPBE has no dispersion term, so can put a state that dispersion binds, as it does a large adsorbed molecule, far too high. The methods' agreement is therefore also counted without it. A value “on a cluster” is a hybrid's on the slab, corrected to the named method on a cluster that is cut from it, and so isn't independent of that hybrid's."], "members": [{"member": "HF", "note": "Its own record lists a doubt.", "r²SCAN+rVV10": -0.54, "CCSD(T) on a cluster": -0.41, "HSE06-D3(BJ)": -0.47, "rev-vdW-DF2": -0.47, "RPBE": -0.18, "ωB97M-V on a cluster": -0.44}, {"member": "none", "r²SCAN+rVV10": -0.16, "CCSD(T) on a cluster": -0.11, "HSE06-D3(BJ)": -0.13, "rev-vdW-DF2": -0.13, "RPBE": -0.02, "ωB97M-V on a cluster": -0.12}], "agreement": {"margin": 0.03, "all methods but CCSD(T) on a cluster and RPBE and ωB97M-V on a cluster": {"on_each_member's_sign": {"agree": 2, "disagree": 0}, "on_each_pair's_order": {"agree": 1, "disagree": 0}}, "all methods": {"on_each_member's_sign": {"agree": 1, "disagree": 0, "too_close_to_tell": 1}, "on_each_pair's_order": {"agree": 1, "disagree": 0}}, "HSE06-D3(BJ) against r²SCAN+rVV10": {"on_each_member's_sign": {"agree": 2, "disagree": 0}, "on_each_pair's_order": {"agree": 1, "disagree": 0}, "mean_difference": 0.05, "mean_absolute_difference_as_percent_of_the_mean_size": 14.3, "mean_absolute_difference_in_changes_between_members_as_percent_of_their_mean_size": 10.5}, "rev-vdW-DF2 against r²SCAN+rVV10": {"on_each_member's_sign": {"agree": 2, "disagree": 0}, "on_each_pair's_order": {"agree": 1, "disagree": 0}, "mean_difference": 0.05, "mean_absolute_difference_as_percent_of_the_mean_size": 14.3, "mean_absolute_difference_in_changes_between_members_as_percent_of_their_mean_size": 10.5}, "CCSD(T) on a cluster against r²SCAN+rVV10": {"on_each_member's_sign": {"agree": 2, "disagree": 0}, "on_each_pair's_order": {"agree": 1, "disagree": 0}, "mean_difference": 0.09, "mean_absolute_difference_as_percent_of_the_mean_size": 25.7, "mean_absolute_difference_in_changes_between_members_as_percent_of_their_mean_size": 21.1}, "RPBE against r²SCAN+rVV10": {"on_each_member's_sign": {"agree": 1, "disagree": 0, "too_close_to_tell": 1}, "on_each_pair's_order": {"agree": 1, "disagree": 0}, "mean_difference": 0.25, "mean_absolute_difference_as_percent_of_the_mean_size": 71.4, "mean_absolute_difference_in_changes_between_members_as_percent_of_their_mean_size": 57.9}, "ωB97M-V on a cluster against r²SCAN+rVV10": {"on_each_member's_sign": {"agree": 2, "disagree": 0}, "on_each_pair's_order": {"agree": 1, "disagree": 0}, "mean_difference": 0.07, "mean_absolute_difference_as_percent_of_the_mean_size": 20.0, "mean_absolute_difference_in_changes_between_members_as_percent_of_their_mean_size": 15.8}}}, {"quantity": "the reaction energy, in eV", "methods_and_checks": ["Plane-wave PAW DFT on slabs in VASP 6.6.1, with no zero-point terms. A learned potential proposed the structures, r²SCAN+rVV10 converged them, and any other method is a single point on those. Where 17 saddles from the same search were set against experiments, mostly for small molecules on silicon and metals, r²SCAN+rVV10's energy from the gas was off by 0.38 eV on average (70% of their mean size), and too low in 16. Against seven measured activation energies of eliminations from silanes, halodisilanes and germanes in the gas, r²SCAN+rVV10 with zero-point terms was off by 0.18 eV on average (8%), and missed our mark on the changes between like reactions (0.28 eV off, or about 100% of their mean size). On those molecules ωB97M-V (7%) and CCSD(T) (5%) met our marks. The highest step of one atom's removal didn't predict the measured activation energies of eight whole etches of Si and SiO₂, and missed our mark. Three of those, all by halogens or their atoms, had a stage for which no path to a stable product was found, and the other five were off by 0.8 eV on average (about 80%). These checks, and any counts of repeated searches, are from calculations in our DFT code, another code. The quickest 26 of 28 steps that were searched afresh in both codes had the same sort of outcome, though in one a search found only a part of the path. Their r²SCAN+rVV10 barriers and other energies differed by a mean 0.018 eV (under 2%), and by at most 0.05 eV but for two reaction energies (0.13 and 0.28 eV), whose searches probably found different products. The other 2 weren't compared. RPBE has no dispersion term, so can put a state that dispersion binds, as it does a large adsorbed molecule, far too high. The methods' agreement is therefore also counted without it. A value “on a cluster” is a hybrid's on the slab, corrected to the named method on a cluster that is cut from it, and so isn't independent of that hybrid's. A relay comes back unchanged, so it can't change this energy. Any differences here only show which forms of the surface and the product each case's search found."], "members": [{"member": "HF", "note": "Its own record lists a doubt.", "r²SCAN+rVV10": -1.43, "CCSD(T) on a cluster": -1.34, "HSE06-D3(BJ)": -1.26, "rev-vdW-DF2": -1.35, "RPBE": -1.65, "ωB97M-V on a cluster": -1.37}, {"member": "none", "r²SCAN+rVV10": -1.43, "CCSD(T) on a cluster": -1.34, "HSE06-D3(BJ)": -1.26, "rev-vdW-DF2": -1.35, "RPBE": -1.65, "ωB97M-V on a cluster": -1.37}], "agreement": {"margin": 0.03, "all methods but CCSD(T) on a cluster and RPBE and ωB97M-V on a cluster": {"on_each_member's_sign": {"agree": 2, "disagree": 0}, "on_each_pair's_order": {"agree": 0, "disagree": 0, "too_close_to_tell": 1}}, "all methods": {"on_each_member's_sign": {"agree": 2, "disagree": 0}, "on_each_pair's_order": {"agree": 0, "disagree": 0, "too_close_to_tell": 1}}, "HSE06-D3(BJ) against r²SCAN+rVV10": {"on_each_member's_sign": {"agree": 2, "disagree": 0}, "on_each_pair's_order": {"agree": 0, "disagree": 0, "too_close_to_tell": 1}, "mean_difference": 0.17, "mean_absolute_difference_as_percent_of_the_mean_size": 11.9, "mean_absolute_difference_in_changes_between_members_as_percent_of_their_mean_size": null}, "rev-vdW-DF2 against r²SCAN+rVV10": {"on_each_member's_sign": {"agree": 2, "disagree": 0}, "on_each_pair's_order": {"agree": 0, "disagree": 0, "too_close_to_tell": 1}, "mean_difference": 0.08, "mean_absolute_difference_as_percent_of_the_mean_size": 5.6, "mean_absolute_difference_in_changes_between_members_as_percent_of_their_mean_size": null}, "CCSD(T) on a cluster against r²SCAN+rVV10": {"on_each_member's_sign": {"agree": 2, "disagree": 0}, "on_each_pair's_order": {"agree": 0, "disagree": 0, "too_close_to_tell": 1}, "mean_difference": 0.09, "mean_absolute_difference_as_percent_of_the_mean_size": 6.3, "mean_absolute_difference_in_changes_between_members_as_percent_of_their_mean_size": null}, "RPBE against r²SCAN+rVV10": {"on_each_member's_sign": {"agree": 2, "disagree": 0}, "on_each_pair's_order": {"agree": 0, "disagree": 0, "too_close_to_tell": 1}, "mean_difference": -0.22, "mean_absolute_difference_as_percent_of_the_mean_size": 15.4, "mean_absolute_difference_in_changes_between_members_as_percent_of_their_mean_size": null}, "ωB97M-V on a cluster against r²SCAN+rVV10": {"on_each_member's_sign": {"agree": 2, "disagree": 0}, "on_each_pair's_order": {"agree": 0, "disagree": 0, "too_close_to_tell": 1}, "mean_difference": 0.06, "mean_absolute_difference_as_percent_of_the_mean_size": 4.2, "mean_absolute_difference_in_changes_between_members_as_percent_of_their_mean_size": null}}}]}